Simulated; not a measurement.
{"what": "Modifying a surface, as before an etch: added Cl, on bare Pd(100)", "coverage": "8 Cl atoms in the cell, which is 6.6 per nm², or 1/2 for each (1×1) cell of the unreconstructed face", "series": "The coverage changes, through 1, 4, 8, 12, 16 and 24 in the cell.", "method": "Plane-wave PAW DFT in our DFT code, with a smooth cutoff centred on 570 eV, a Γ-centred 3×3 mesh, a dipole correction, and Gaussian smearing of 0.2 eV, extrapolated to zero. Slabs and gases were relaxed in r²SCAN+rVV10. RPBE and rev-vdW-DF2 are single points on the r²SCAN+rVV10 structures and lattice, and of those only rev-vdW-DF2 has dispersion. The cell keeps the untreated lattice, so a modified layer can be strained. Energies have no zero-point, thermal or spin–orbit terms, and none is a barrier. Each slab's energy had a search for lower electronic states, spin-polarised ones included. Each gas is the lowest of a few shapes, in each functional's own lowest spin, which needn't be the measured ground state.", "starting_surface": "Pd₈₀, over 121.1 Å². The slab was cut from the bulk crystal, with 5 atomic layers. The lowest 2 are held at the bulk's places.", "search": "Basin hopping with short anneals, on the learned potentials PET-MAD-XS and PET-MAD-S (1.6), which have no spin, tried 19,037 structures, with the added atoms on the surface, in its bonds and beneath it. The lowest structures with other added elements were also tried here, first on a learned potential. The surface's own atoms could move, but none was added or lost. A structure didn't count if a molecule had come off, if two like added atoms had bonded, if one lay among the held atoms, or if it stood over 6 Å above the starting top. DFT calculated 16 of them and relaxed 5, with PET-MAD-S choosing the optimiser's steps. The lowest in this cell needn't be the real surface's form, nor one that it can reach.", "known_errors": "This kind's check against measurements passed for structures, and missed for energies and levels. In r²SCAN+rVV10, 25 bond lengths of adatoms on metals, Si and Ge were off by a mean 1.3% (0.03 Å), and the commonest site was right in all 30 layers, though for I on Ni(100) the lowest structure was a rebuilt one, and not the measured overlayer. It overbound H, O, Cl and I on metals by a mean 12% of the bond to the free atom (0.41 eV in 14 cases, against a mark of 8%), and by 28% in the four with a halogen. On those 14, rev-vdW-DF2 erred by 12% and RPBE by 5%. They take the lowest calculated coverage, which can be below the measured one. In r²SCAN+rVV10, eight changes of a work function, ionisation energy or electron affinity were off by a mean 38% (0.51 eV, against a mark of 25%), and 11 of 12 measured signs were right. The largest error was 87% (2.6 eV), for O on diamond, where the search found a rebuilt layer that the real surface needn't have. Against nine measured enthalpies of reactions among main-group gases, the bare electronic energies were off by a mean 2% (0.16 eV) in r²SCAN+rVV10, 8% in RPBE, 5% in rev-vdW-DF2 and 2% in HSE06. Against four of tungsten's fluorides, which also lack spin–orbit coupling, r²SCAN+rVV10 overbound by a mean 7% (0.9 eV). Removal energies haven't been checked against measurements, and aren't etch rates. They can jump by several eV between coverages, with how well the hole heals. Of about 1,600 whose remaining atoms another calculation also reached, a fifth were over 10% lower with the rest in its lowest known form. RPBE's removal energies can be far below the others'. In one test each on Si, TiN and HfO₂, relaxing the slabs in RPBE at its own volume raised them by 1, 5 and 19% (up to 0.65 eV), which closed under a fifth of that difference. A second search, twice as hard and from another seed, ended over 0.05 eV a cell above or below the first in 3 of 78 plain overlayers, and in 33 of 76 rebuilt layers. Those 33 differed by a median 3% of the mean reaction energy (0.04 eV), and four by over 10%. On the same structures and one k-point, VASP differed from our DFT code by a mean 0.7% in both 173 reaction energies (0.01 eV) and 100 removal energies (0.03 eV).", "doubts": ["Some of these results are doubtful; see the notes after them."], "lowest_structure_in_r²SCAN+rVV10": "The added atoms lie on the surface, and break none of its back bonds.", "reaction_energies_eV (negative is downhill)": [{"reaction": "1/2 Cl₂(g) → Cl(surface)", "mean_from_the_starting_surface": {"r²SCAN+rVV10": -2.11, "RPBE": -1.19, "rev-vdW-DF2": -1.75}, "methods_on_its_sign": "they agree", "mean_from_4_to_8_in_the_cell": {"r²SCAN+rVV10": -1.83, "RPBE": -0.88, "rev-vdW-DF2": -1.45}}, {"reaction": "Cl(g) → Cl(surface)", "mean_from_the_starting_surface": {"r²SCAN+rVV10": -3.42, "RPBE": -2.49, "rev-vdW-DF2": -3.17}, "methods_on_its_sign": "they agree"}, {"reaction": "HCl(g) → Cl(surface) + 1/2 H₂(g)", "mean_from_the_starting_surface": {"r²SCAN+rVV10": -1.15, "RPBE": -0.29, "rev-vdW-DF2": -0.89}, "methods_on_its_sign": "they agree"}], "taking_off_an_atom": {"about": "The energy to take one atom of the surface into the gas, alone or with ligands from within 5 Å. PET-MAD-S ranked up to 12 unlike atoms that have enough within that reach, mostly with only their own and the nearest others, and DFT relaxed what the easiest of those left behind. That had no further search, so each value is an upper bound on its reaction's energy in this cell. A lone atom was taken from a modified site. Bonds and moves are net changes, since a like atom can drop into the hole. Only these products were tried.", "from_this_surface": [{"leaves_as": "Pd(g)", "its_unpaired_electrons_in_r²SCAN+rVV10": 0, "energy_eV": {"r²SCAN+rVV10": 4.71, "RPBE": 2.97, "rev-vdW-DF2": 4.15}, "methods_on_the_sign": "they agree", "bonds_cut": {"Pd–Pd": 8, "Pd–Cl": 2}, "atoms_tried": 1, "largest_move_of_the_rest_Å": 0.18, "doubts": ["Some of these results are doubtful; see the notes after them."], "notes_on_the_results": {"doubts": ["It's magnetic in r²SCAN+rVV10 (33.5 μB over all atoms) but hardly or not at all in RPBE, so that may be r²SCAN's known excess of magnetism.", "In r²SCAN+rVV10 the program warned of: unconfirmed state.", "In RPBE the program warned of: unconfirmed state.", "In rev-vdW-DF2 the program warned of: unconfirmed state."]}}, {"leaves_as": "PdCl₂(g)", "its_unpaired_electrons_in_r²SCAN+rVV10": 2, "energy_eV": {"r²SCAN+rVV10": 5.0, "RPBE": 1.84, "rev-vdW-DF2": 3.94}, "methods_on_the_sign": "they agree", "bonds_cut": {"Pd–Pd": 8, "Pd–Cl": 6}, "net_bonds_gained_by_the_rest": {"Pd–Cl": -6}, "its_ligands": "It had 2 of its 2 ligands already.", "atoms_tried": 1, "largest_move_of_the_rest_Å": 2.52, "doubts": ["Some of these results are doubtful; see the notes after them."], "notes_on_the_results": {"doubts": ["It's magnetic in r²SCAN+rVV10 (29.5 μB over all atoms) but hardly or not at all in RPBE, so that may be r²SCAN's known excess of magnetism.", "In r²SCAN+rVV10 the program warned of: unconfirmed state.", "In RPBE the program warned of: unconfirmed state.", "In rev-vdW-DF2 the program warned of: unconfirmed state."]}}], "from_the_starting_surface": [{"leaves_as": "Pd(g)", "its_unpaired_electrons_in_r²SCAN+rVV10": 0, "energy_eV": {"r²SCAN+rVV10": 5.07, "RPBE": 3.61, "rev-vdW-DF2": 4.66}, "methods_on_the_sign": "they agree", "bonds_cut": {"Pd–Pd": 8}, "atoms_tried": 1, "largest_move_of_the_rest_Å": 0.07, "doubts": ["Some of these results are doubtful; see the notes after them."], "notes_on_the_results": {"doubts": ["It's magnetic in r²SCAN+rVV10 (28.3 μB over all atoms) but hardly or not at all in RPBE, so that may be r²SCAN's known excess of magnetism.", "In r²SCAN+rVV10 the program warned of: unconfirmed state.", "In RPBE the program warned of: unconfirmed state.", "In rev-vdW-DF2 the program warned of: unconfirmed state."]}}]}, "the_modified_layer": {"about": "All in r²SCAN+rVV10, as means over each group. For the surface's own atoms, two numbers are the values before and after the modification. Bonds are judged by distance. A back bond joins two of the starting surface's atoms, other than H and terminal groups, and counts as broken once it's 25% longer or another atom has gone into it. ICOHP (more negative for a stronger covalent bond, and not a bond energy) and the bond order ICOBI come from our DFT code's own, still provisional projection, and compare only between bonds of the same elements. Bader's charges are left out where their basins are in doubt. Löwdin's depend on the projection, and show only trends.", "added_atoms": [{"atoms": "8 Cl, bonded to 4 Pd", "height_over_those_Å": 1.66, "Bader_charge_e": -0.42, "Löwdin_charge_e": -0.3, "Cl–Pd": {"length_Å": 2.555, "ICOHP_eV": -1.18, "ICOBI": 0.18}}], "lowest_and_highest_added_atom_over_the_starting_top_Å": [1.69, 1.69], "mean_distance_to_the_nearest_like_added_atom_Å": {"Cl": 3.89}, "the_surface's_atoms": [{"atoms": "16 Pd, bonded to 2 Cl of the added atoms", "rise_Å": 0.04, "Bader_charge_e": [-0.03, 0.2], "change_of_Löwdin_charge_e": 0.2, "size_of_the_Hirshfeld_moment_μB": [0.28, 0.48], "back_bonds_an_atom": {"before": 8.0, "kept": 8.0}, "kept_back_bonds": {"to": "Pd", "length_Å": [2.745, 2.755], "ICOHP_eV": [-0.94, -0.82], "ICOBI": [0.176, 0.151]}}], "broken_back_bonds_in_the_cell": 0, "the_cell's_net_and_summed_absolute_moments_μB": {"before": [28.15, 28.3], "after": [34.17, 34.2]}}, "levels_eV": {"work_function_before_and_after": {"r²SCAN+rVV10": [5.14, 5.68], "RPBE": [4.9, 5.41], "rev-vdW-DF2": [5.39, 5.71]}, "its_change": {"r²SCAN+rVV10": 0.55, "RPBE": 0.51, "rev-vdW-DF2": 0.33}}, "other_structures": {"others_that_r²SCAN+rVV10_relaxed_to_within_0.01_to_0.2_eV_a_cell": 0, "some_with_other_sites_or_bonds (which needn't be the next lowest)": [{"r²SCAN+rVV10_energy_above_this_one_eV_a_cell": 0.22, "added_atoms": "8 Cl bonded to 2 Pd. Broken bonds of the surface's own: 0."}, {"r²SCAN+rVV10_energy_above_this_one_eV_a_cell": 1.17, "added_atoms": "4 Cl bonded to 2 Pd; 4 Cl bonded to 3 Pd. Broken bonds of the surface's own: 8."}]}, "structure": {"about": "Relaxed in r²SCAN+rVV10, in Cartesian Å, and without its 32 deepest atoms.", "cell": [[11.004, 0.0, 0.0], [0.0, 11.004, 0.0], [0.0, 0.0, 27.0]], "added": ["Cl 5.50 2.75 11.45", "Cl 2.75 0.00 11.45", "Cl 0.00 8.26 11.45", "Cl 8.25 5.50 11.45", "Cl 2.75 5.51 11.45", "Cl 8.25 0.00 11.45", "Cl 11.00 2.76 11.45", "Cl 5.51 8.25 11.45"], "others": ["Pd 6.88 9.63 9.79", "Pd 4.13 6.88 9.79", "Pd 9.63 1.38 9.79", "Pd 6.88 4.13 9.79", "Pd 1.38 4.13 9.79", "Pd 4.13 9.63 9.79", "Pd 9.63 6.88 9.79", "Pd 1.37 1.38 9.79", "Pd 4.13 4.13 9.79", "Pd 9.63 9.63 9.79", "Pd 1.38 6.88 9.79", "Pd 6.88 6.88 9.79", "Pd 6.88 1.38 9.79", "Pd 4.13 1.38 9.79", "Pd 1.38 9.63 9.79", "Pd 9.63 4.13 9.79", "Pd 5.50 8.25 7.88", "Pd 8.25 0.00 7.88", "Pd 2.75 5.50 7.88", "Pd 0.00 2.75 7.88", "Pd 8.25 5.50 7.88", "Pd 0.00 8.25 7.88", "Pd 5.50 2.75 7.88", "Pd 2.75 0.00 7.88", "Pd 8.25 8.25 7.79", "Pd 5.50 5.50 7.79", "Pd 2.75 2.75 7.79", "Pd 0.00 0.00 7.79", "Pd 5.50 11.00 7.79", "Pd 8.25 2.75 7.79", "Pd 2.75 8.25 7.79", "Pd 0.00 5.50 7.79", "Pd 4.13 4.13 5.89", "Pd 4.13 6.88 5.89", "Pd 9.63 9.63 5.89", "Pd 9.63 1.38 5.89", "Pd 6.88 6.88 5.89", "Pd 6.88 9.63 5.89", "Pd 9.63 6.88 5.89", "Pd 1.38 1.38 5.89", "Pd 4.13 1.38 5.89", "Pd 6.88 1.38 5.89", "Pd 6.88 4.13 5.89", "Pd 1.38 4.13 5.89", "Pd 4.13 9.63 5.89", "Pd 1.38 9.63 5.89", "Pd 1.38 6.88 5.89", "Pd 9.63 4.13 5.89"]}, "notes_on_the_results": {"doubts": ["It's magnetic in r²SCAN+rVV10 (34.2 μB over all atoms) but hardly or not at all in RPBE, so that may be r²SCAN's known excess of magnetism.", "In r²SCAN+rVV10 the program warned of: unconfirmed state.", "In RPBE the program warned of: unconfirmed state.", "In rev-vdW-DF2 the program warned of: unconfirmed state.", "Of the starting surface: It's magnetic in r²SCAN+rVV10 (28.3 μB over all atoms) but hardly or not at all in RPBE, so that may be r²SCAN's known excess of magnetism.", "Of the starting surface: In r²SCAN+rVV10 the program warned of: unconfirmed state.", "Of the starting surface: In RPBE the program warned of: unconfirmed state.", "Of the starting surface: In rev-vdW-DF2 the program warned of: unconfirmed state."]}, "run_times": ["r²SCAN+rVV10 relaxation of the starting surface in our DFT code, with other functionals' single points (80 atoms): 10,379 s on 16 vCPUs (Intel Xeon).", "r²SCAN+rVV10 relaxations of a gas in our DFT code, with other functionals' single points, 6 runs (1 to 3 atoms): 29 to 2,171 s each on 8 vCPUs (AMD EPYC).", "relaxations with the treatment undone, on the learned potential PET-MAD-S (1.6): 25 s on 32 vCPUs (Intel Xeon 6975P-C).", "r²SCAN+rVV10 relaxations of the surfaces that products leave behind, in our DFT code, with other functionals' single points, 2 runs (79 to 87 atoms): 2,116 to 8,280 s each on 32 vCPUs (AMD EPYC, AMD EPYC 9755).", "basin hopping on the learned potentials PET-MAD-XS and PET-MAD-S (1.6), 2 runs (88 atoms): 1,093 to 1,303 s each on 16 vCPUs (AMD EPYC, Intel Xeon).", "r²SCAN+rVV10 relaxations of a coverage's candidates in our DFT code, with other functionals' single points (88 atoms): 14,457 s on 32 vCPUs (AMD EPYC 9755).", "relaxations with a learned potential, and not DFT, 2 runs (88 atoms): 1 s each on one shared H100."]}